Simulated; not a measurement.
{"formula": "PdF4", "space_group": "P2/c", "property": "Bader charges", "method": {"name": "r²SCAN+rVV10, with Bader's analysis of the density", "program": "our DFT code", "known_error": "In our tests on over 100 crystals, our DFT code's and VASP's mean charges of an element differed by 0.01 e in the median, and by about 0.3 e at most, in perchlorates, where our DFT code's match a calculation with all the electrons."}, "notes": ["Sites are numbered by element in the order of the structure's list, and are given only where an element's atoms differ by 0.05 e or more.", "A Bader charge is not an oxidation state: in a salt it's usually smaller, and in an alloy it also counts how the atoms share the space.", "Our own script averages the atoms' charges, and gives any maximum of the density on a bond between two like atoms of a non-metal or metalloid to those atoms.", "The remaining notes are on the crystal's structure and ground state.", "In our tests on compounds of Rh, Ir, Pd, Pt or Au with oxygen or a halogen, the gap in r²SCAN+rVV10 was typically 30 to 50% narrower than HSE06's, which may itself be too wide."], "caution": "The crystal's structure or ground state is in some doubt; see the notes after the results.", "values": {"mean_charges_e": {"Pd": 1.85, "F": -0.46}, "charges_of_unlike_sites_e": {"F1": -0.49, "F2": -0.44}, "mean_basin_volumes_Å3": {"Pd": 10.7, "F": 13.6}}, "structure": {"cell": {"a": 4.567, "b": 5.453, "c": 5.254, "beta": 92.02}, "sites": [["Pd", "2e", 0, 0.1366, 0.25], ["F", "4g", 0.2324, 0.1222, 0.5679], ["F", "4g", 0.2369, 0.3652, 0.0996]], "relaxed_in": "r²SCAN+rVV10", "starting_structure": "a calculated one from the Alexandria database"}, "ground_state": {"method": "r²SCAN+rVV10", "program": "our DFT code", "energy_above_hull_meV_per_atom": 60, "magnetic_order": "none"}, "notes_on_the_results": {"notes": ["The remaining notes are on the crystal's structure and ground state.", "The crystal lies 60 meV per atom above another structure of this formula, one from the Materials Project in space group I4_1md."]}, "run_times": {"this_property": ["Our DFT code, r²SCAN+rVV10 single point with Bader charges (10 atoms, 280 k-points): 21 s on 4 vCPUs (Intel Xeon)."]}}